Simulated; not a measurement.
{"formula": "Bi3InO7", "space_group": "C222_1", "property": "Seebeck coefficient against doping and temperature", "of": {"carriers": "holes"}, "method": {"name": "Boltzmann equation at a constant relaxation time, on r²SCAN's bands with spin–orbit coupling", "program": "The DFT code and BoltzTraP2 26.3.1", "known_error": "In our tests on 18 doped crystals with gaps under 1 eV in r²SCAN, it missed 76 measured coefficients by 24 μV/K in the median, and nine in ten by under 100."}, "notes": ["BoltzTraP2 interpolated the bands from 419 k-points that symmetry leaves distinct, and misses further points near the edges by about 2 meV.", "The undoped values hang on the gap, and the coefficient above all on the assumption that electrons and holes have the same relaxation time.", "Each mass is that of one parabolic band with as many holes and the same conductivity or Seebeck coefficient. Those are of the holes alone, and count the undoped crystal's own among them.", "The values without an axis are for grains of all orientations side by side.", "While one sign of carrier conducts, the coefficient depends on how the relaxation time changes with energy, and not on its length. The second set of values has scattering in proportion to the density of states, which in doped crystals missed measurements by more, nearly always falling short, and sometimes had the wrong sign.", "Doping only moves the Fermi level in the static crystal's bands, which is crude at 10²¹ per cm³. Phonon drag and polarons are left out, and whether the crystal can be so doped or so heated isn't calculated.", "The remaining notes are on the crystal's structure and ground state.", "The gap of an oxide of Zn, Cd, In or tetravalent Sn in r²SCAN is often half the real one."], "caution": "Some of these results are doubtful; see the notes after them.", "structure": {"cell": {"a": 7.806, "b": 10.663, "c": 7.648}, "sites": [["Bi", "4a", 0.0421, 0, 0], ["Bi", "8c", 0.231, 0.2653, 0.765], ["In", "4a", 0.5083, 0, 0], ["O", "4b", 0, 0.1488, 0.25], ["O", "4b", 0, 0.5913, 0.25], ["O", "4b", 0, 0.8502, 0.25], ["O", "8c", 0.1988, 0.357, 0.04], ["O", "8c", 0.2182, 0.3849, 0.4471]], "relaxed_in": "r²SCAN", "starting_structure": "a calculated one from the Alexandria database"}, "values": {"net_doping_per_cm3": [1e+18, 1e+19, 1e+20, 1e+21], "seebeck_coefficient_microvolt_per_K": {"300 K": [-90, 346, 354, 165], "600 K": [-37, -25, 95, 188], "900 K": [1, 3, 28, 148]}, "seebeck_coefficient_with_scattering_by_density_of_states_microvolt_per_K": {"300 K": [-173, 239, 296, 158], "600 K": [-31, -19, 101, 229], "900 K": [62, 64, 91, 208]}, "seebeck_coefficient_by_axis_microvolt_per_K": {"a": {"300 K": [-244, 244, 370, 173], "600 K": [-119, -109, 9, 180], "900 K": [-67, -65, -42, 111]}, "b": {"300 K": [20, 341, 270, 89], "600 K": [-103, -92, 18, 132], "900 K": [-92, -90, -70, 79]}, "c": {"300 K": [140, 453, 367, 172], "600 K": [114, 126, 218, 202], "900 K": [120, 122, 142, 187]}}, "conductivity_over_relaxation_time_1e18_per_ohm_m_s": {"300 K": [0.095, 0.13, 0.96, 9.9], "600 K": [2.2, 2.2, 2.3, 9.1], "900 K": [6.3, 6.3, 6.3, 10]}, "conductivity_over_relaxation_time_by_axis_1e18_per_ohm_m_s": {"a": {"300 K": [0.16, 0.16, 1.1, 13], "600 K": [3.7, 3.6, 3.4, 12], "900 K": [10, 10, 9.9, 13]}, "b": {"300 K": [0.034, 0.055, 0.42, 2.8], "600 K": [0.61, 0.6, 0.6, 1.9], "900 K": [1.6, 1.6, 1.6, 1.9]}, "c": {"300 K": [0.09, 0.16, 1.3, 15], "600 K": [2.3, 2.3, 2.8, 14], "900 K": [7.0, 7.0, 7.4, 15]}}, "undoped_seebeck_coefficient_microvolt_per_K": {"300 K": -160, "600 K": -39, "900 K": 0}, "undoped_seebeck_coefficient_with_scattering_by_density_of_states_microvolt_per_K": {"300 K": -228, "600 K": -32, "900 K": 61}, "undoped_seebeck_coefficient_by_axis_microvolt_per_K": {"a": {"300 K": -300, "600 K": -120, "900 K": -67}, "b": {"300 K": -49, "600 K": -104, "900 K": -93}, "c": {"300 K": 66, "600 K": 113, "900 K": 120}}, "undoped_conductivity_over_relaxation_time_1e18_per_ohm_m_s": {"300 K": 0.097, "600 K": 2.2, "900 K": 6.3}, "undoped_conductivity_over_relaxation_time_by_axis_1e18_per_ohm_m_s": {"a": {"300 K": 0.17, "600 K": 3.7, "900 K": 10}, "b": {"300 K": 0.033, "600 K": 0.61, "900 K": 1.6}, "c": {"300 K": 0.088, "600 K": 2.2, "900 K": 7.0}}, "undoped_carriers_of_each_sign_per_cm3": {"300 K": 3.5e+18, "600 K": 9.9e+19, "900 K": 3.5e+20}, "fermi_level_below_the_valence_band_top_eV": {"300 K": [-0.12, -0.09, -0.03, 0.04], "600 K": [-0.12, -0.12, -0.1, 0.01], "900 K": [-0.12, -0.12, -0.11, -0.02]}, "conductivity_mass_in_electron_masses": {"300 K": [3.0, 3.0, 3.0, 2.8], "600 K": [3.1, 3.1, 3.1, 3.1], "900 K": [3.3, 3.3, 3.4, 3.4]}, "seebeck_mass_in_electron_masses": {"300 K": [7.4, 7.4, 7.4, 7.0], "600 K": [5.2, 5.2, 5.2, 4.7], "900 K": [3.8, 3.8, 3.8, 3.5]}, "highest_power_factor_over_relaxation_time_1e10_W_per_m_K2_s": {"300 K": 27, "600 K": 32, "900 K": 22}, "doping_at_that_power_factor_per_cm3": {"300 K": 1e+21, "600 K": 1e+21, "900 K": 1e+21}, "seebeck_coefficient_at_that_power_factor_microvolt_per_K": {"300 K": 168, "600 K": 188, "900 K": 148}, "gap_of_these_bands_eV": 0.23}, "ground_state": {"method": "r²SCAN", "program": "dft", "energy_above_hull_meV_per_atom": 87, "magnetic_order": "none"}, "notes_on_the_results": {"notes": ["The undoped crystal's own electrons and holes change the coefficient by 10 μV/K or more up to 10¹⁹ per cm³ at 300 K, up to 10²⁰ at 600 K and up to 10²¹ at 900 K, and the second set's often at heavier doping and lower temperature too. Those values, of which some even have their sign reversed, hang on the gap, and on giving electrons and holes the same relaxation time. r²SCAN usually makes a gap too narrow. HSE06 gives these bands a gap of 0.39 eV.", "The bands have a gap of 0.23 eV, against a gap of 0.22 eV without spin–orbit coupling.", "Within 0.3 eV of their top, the valence bands have maxima at Γ (one valley), at a point near k = (0.5, 0.5, 0.42) (4 valleys, in one spin–orbit branch, 0.04 eV lower) and at the zone-boundary point k = (0.5, 0.5, 0.5) (2 valleys, in one spin–orbit branch, 0.10 eV lower). Here k is in the reciprocal axes of the conventional cell. Valleys with a barrier of under 15 meV between them count as one. Where the coupling parts the spins, a valley that is named for a point may lie beside it.", "The highest power factor is sought among the dopings of 10¹⁷ to 10²¹ per cm³ that give the coefficient the carriers' own sign, and leave the Fermi level within 0.5 eV of the gap. At 600 and 900 K it is still rising at one of those limits.", "The remaining notes are on the crystal's structure and ground state.", "The crystal lies 87 meV per atom above another structure of this formula, one from our own calculations in space group Ima2."]}, "run_times": {"this_property": ["r²SCAN+SOC single point with band energies, 4 runs (22 atoms, 60 k-points): from 46 s (bands at 32 k-points) to 2.0 min (bands at 169 k-points) on 16 vCPUs (AMD EPYC), summing to 6.3 min.", "BoltzTraP2, band interpolation and Boltzmann transport (22 atoms, 12 bands, 419 irreducible k-points): 3 s on 4 vCPUs (Intel Xeon).", "BoltzTraP2, band interpolation and search for valleys (22 atoms, 12 bands, 419 irreducible k-points): 2 s on 4 vCPUs (Intel Xeon).", "Together these used 1.7 vCPU-hours."]}}